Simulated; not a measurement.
{"formula": "Sr6Ag5In", "space_group": "Immm", "property": "plasma frequency and Fermi velocity", "method": {"name": "r²SCAN", "program": "The DFT code and BoltzTraP2 26.3.1", "known_error": "In our tests on 28 metals, its plasma frequencies missed the measured ones by 13% in the median and were mostly too high, most of all in the magnets Fe and FeSn, at 1.7 and 2.6 times the measured."}, "notes": ["BoltzTraP2 interpolated the bands from 1734 irreducible k-points. The sums over the Fermi surface are at 300 K, without spin–orbit coupling. The plasma frequency is Drude's, unscreened. All electrons are taken to have one mean free path λ, which isn't calculated. Correlations that make electrons heavier are left out."], "structure": {"cell": {"a": 5.543, "b": 7.872, "c": 16.684}, "sites": [["Sr", "4g", 0, 0.2459, 0], ["Sr", "8l", 0, 0.2511, 0.3318], ["Ag", "2b", 0, 0.5, 0.5], ["Ag", "4i", 0, 0, 0.1663], ["Ag", "4j", 0.5, 0, 0.3384], ["In", "2c", 0.5, 0.5, 0]], "relaxed_in": "r²SCAN", "starting_structure": "a calculated one from the Alexandria database"}, "values": {"plasma_frequency_eV": 3.89, "rms_fermi_velocity_1e5_m_per_s": 4.94, "resistivity_times_mean_free_path_1e-16_ohm_m2": 17.5, "lowest_plasma_frequency_eV": 3.4, "highest_plasma_frequency_eV": 4.3, "resistivity_times_mean_free_path_along_best_axis_1e-16_ohm_m2": 14.7, "resistivity_times_mean_free_path_along_worst_axis_1e-16_ohm_m2": 22.3}, "ground_state": {"method": "r²SCAN", "program": "dft", "energy_above_hull_meV_per_atom": 58, "magnetic_order": "none"}, "notes_on_the_results": {"notes": ["The plasma frequency is 4.30 eV along b, 3.91 along a and 3.40 along c, with a root mean square of 3.89. On their own k-mesh, these sums have 0.72 states per eV and atom at the Fermi level.", "The resistivity times λ is 14.7 × 10⁻¹⁶ Ω m² along b, 17.1 along a and 22.3 along c, with a harmonic mean of 17.5."]}, "run_times": {"this_property": ["r²SCAN single point with band energies, 10 runs (12 atoms, 135 k-points): from 10 s (bands at 42 k-points) to 1.8 min (bands at 711 k-points) on 16 vCPUs, summing to 6.3 min.", "BoltzTraP2, band interpolation and Boltzmann transport, 5 runs (12 atoms, 8 bands): from 4 s (42 irreducible k-points) to 29 s (1,734 irreducible k-points) on 4 vCPUs (AMD EPYC), summing to 52 s.", "Together these used 1.8 vCPU-hours."]}}